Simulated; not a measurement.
{"formula": "CsNaHfF6", "space_group": "P-31c", "property": "refractive index and optical absorption", "method": {"name": "r²SCAN by independent particles, moved to HSE06's gap, without excitons, local fields, phonons or spin–orbit coupling", "program": "dft", "known_error": "In our tests on 54 crystals with direct gaps over 1.2 eV, it missed the refractive index measured below the gap by 3% on average, while Abbe numbers were about a quarter too high, and absorption near the edge was often only half the measured."}, "notes": ["The onsets rest on HSE06's gap, which is too narrow in such halides, and leave out excitons, which lower a real edge and so take back part of that error. In our tests on five, that gap lay from 1.5 eV under the measured edge of absorption to 0.3 above it.", "The remaining notes are on the crystal's structure and ground state.", "The gap of a halide in r²SCAN is typically 25 to 35% too narrow, by our tests."], "values": {"refractive_index_at_long_wavelengths": 1.39, "electronic_permittivity": 1.94, "refractive_index_at_589_nm": 1.4, "birefringence_at_long_wavelengths": 0.002, "birefringence_at_589_nm": 0.002, "abbe_number": 86, "onset_of_direct_absorption_at_1_per_μm_eV": 9.28, "onset_above_band_gap_eV": 0.31, "onset_of_direct_absorption_at_10_per_μm_eV": 9.93, "direct_absorption_at_589_nm_per_μm": 0, "efficiency_of_an_ideal_solar_cell_0.5_μm_thick_by_direct_absorption_percent": 0.0}, "structure": {"cell": {"a": 5.867, "c": 12.526}, "sites": [["Cs", "2b", 0, 0, 0], ["Na", "2c", "1/3", "2/3", 0.25], ["Hf", "2d", "2/3", "1/3", 0.25], ["F", "12i", 0.0364, 0.4049, 0.6588]], "relaxed_in": "r²SCAN", "starting_structure": "a calculated one from the Alexandria database"}, "ground_state": {"method": "r²SCAN", "program": "dft", "energy_above_hull_meV_per_atom": 29, "magnetic_order": "none"}, "notes_on_the_results": {"notes": ["Every transition is moved up by 1.20 eV, which makes the least direct gap 8.96 eV, as in HSE06. That is also its band gap.", "The transition across r²SCAN's least direct gap, at Γ, is weak: its Kane energy 2|p|²/m is 0.61 eV, as a mean over polarisations (0.00 across c and 1.8 along c). The first transition at that point whose mean Kane energy is 1 eV or more lies 0.40 eV higher.", "Direct absorption that is under 1 per μm, but can still matter in a thick piece, begins at the least direct gap of 8.96 eV.", "Some polarisation reaches 1 per μm at 9.04 eV, and at 9.36 eV all of them do, a spread of 0.32 eV. By axis, it is first reached at 9.36 eV across c and 9.04 eV along c.", "Up to 16 eV, the mean ε₂, smoothed by 0.1 eV, has peaks of 5.7 at 10.5 eV, 1.6 at 11.0 eV, 0.99 at 11.8 eV and 2.6 at 15.1 eV."]}, "run_times": {"this_property": ["HSE06 single point with band energies (18 atoms, 32 k-points, bands at 1 k-point): 26 s on 16 vCPUs (Intel Xeon).", "r²SCAN single point with independent-particle optics (18 atoms, 75 k-points, 184 bands, k·p interpolation between the k-points): 1.9 min on 4 vCPUs (Intel Xeon).", "r²SCAN single point with independent-particle optics (18 atoms, 75 k-points, 1 k-point for the optics, 66 empty bands): 33 s on 4 vCPUs (Intel Xeon).", "Together these used 17 vCPU-minutes."]}}